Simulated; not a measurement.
{"formula": "V6FeGa", "space_group": "Amm2", "property": "magnetocrystalline anisotropy and orbital moments", "method": {"name": "r²SCAN with spin–orbit coupling, in the projected form, by second variation, summed by tetrahedra, without the spins' canting", "program": "dft", "known_error": "On 20 ferromagnetic metals in our tests, given their measured structures and orders, it had the measured easy direction for 16 and the anisotropy constant within a factor of two for 10, but another order can reverse its sign. r²SCAN has no unique form for spins that can tilt. On 60 random magnets with small cells, in the DFT code but with smearing, older PAW data and coarser k-meshes, the spin–orbit part in its multicollinear form, which we trust less, differed from the projected form's by a median of 21%, and had the other sign for 6."}, "notes": ["The anisotropy is for 0 K, and includes the dipolar energy. We haven't tested the orbital moments against measurements.", "The remaining notes are on the crystal's structure and ground state.", "r²SCAN puts the magnetic metals Cr, Fe and Co too low in energy beside many of their compounds, so one that has been made can seem unstable, most of all where that element is among its competing phases.", "r²SCAN can give a metal moments that are too large, or that the real one lacks, and can choose the wrong order."], "caution": "The crystal's structure or ground state is in some doubt; see the notes after the results.", "structure": {"cell": {"a": 4.211, "b": 5.877, "c": 8.479}, "sites": [["V", "2a", 0, 0, 0], ["V", "2b", 0.5, 0, 0.2567], ["V", "4d", 0, 0.2381, 0.2531], ["V", "4e", 0.5, 0.2471, 0.5096], ["Fe", "2a", 0, 0, 0.5098], ["Ga", "2b", 0.5, 0, 0.7643]], "relaxed_in": "r²SCAN", "starting_structure": "a calculated one from the Alexandria database"}, "values": {"anisotropy_constant_MJ_per_m3": 0.052, "anisotropy_energy_meV_per_magnetic_atom": 0.0057, "easy_axis": "b", "hard_axis": "c", "direction_is_clear_of_the_k_point_error": true, "orbital_moments_μB": {"spins along b": {"V1": -0.008, "V2": -0.003, "V3": -0.011, "V4": -0.014, "Fe": 0.034}, "spins along a": {"V1": -0.005, "V2": -0.005, "V3": -0.014, "V4": -0.013, "Fe": 0.036}}}, "ground_state": {"method": "r²SCAN", "program": "dft", "energy_above_hull_meV_per_atom": 71, "magnetic_order": "ferrimagnetic"}, "notes_on_the_results": {"notes": ["In the calculated order, spins are opposed in all of the Fe–V4 pairs at 2.56 Å and in all of the V1–V3 pairs at 2.56 Å. An element's sites are numbered as they come in the structure. The real crystal's pattern can be another.", "Spin–orbit coupling is added to the collinear state by second variation. In r²SCAN the spin moments within atomic spheres are V1 0.60, V2 0.46, V3 −0.56, V4 −0.72, Fe 2.08 μB. The magnetic atoms are taken to be those of V1, V3, V4 and Fe.", "The easiest direction is b. Spins along a cost 0.0057 meV per magnetic atom more, and along c, the hardest, 0.0070. The barrier between the first two is K = 0.052 MJ/m³, to within about 0.025 from the k-points and how they are summed.", "In meV per magnetic atom, the energy along a less that along b is made of +0.0031 from spin–orbit coupling in second variation with smearing, +0.0003 from removing the smearing and +0.0024 from the dipolar fields between the atoms (without a sample's shape). Half the change in each element's spin–orbit energy is V +0.0056, Fe −0.0024, Ga −0.0001. That splits what two elements cause together equally between them, and would add up to the first part if second order were exact.", "Orbital moments are means over a site's atoms, projected on orthogonalised (Löwdin) atomic orbitals, in second variation, and positive where parallel to the atom's spin.", "The dipolar part is summed over the spin density of the run without spin–orbit coupling. It leaves out each atom's field on itself, taking an atom to be all the points that lie nearest to it.", "In its projected form, r²SCAN sees the spin density only along the direction that is being tested, so a tilt of the spins away from that direction has no exchange field. Symmetry lets the spins cant when they lie along some of these directions. The projected form leaves out the energy of that canting, which can exceed the whole anisotropy, and reverse its sign.", "The finest k-mesh has 3,528 points. The directions' energies are summed on it by tetrahedra, which have no smearing but converge more slowly with the k-mesh. The density, the spin and orbital moments and the elements' shares have a Gaussian smearing of 0.1 eV. The PAW data and the cutoff, of 561 eV, are the defaults of the DFT code.", "The remaining notes are on the crystal's structure and ground state.", "Another structure of this formula, one from OQMD in space group Pm-3, lies 51 meV per atom below the crystal."]}, "run_times": {"this_property": ["r²SCAN single point (8 atoms, 441 k-points, spin-polarised): 98 s on 4 vCPUs (Intel Xeon).", "NumPy and SciPy, dipolar sum over the spin density: 6 s on 4 vCPUs (Intel Xeon).", "r²SCAN single point with force-theorem magnetic anisotropy, continued from the converged state (8 atoms, 441 k-points, 3,528-point k-mesh for the non-self-consistent bands, spin-polarised): 17 min on 4 vCPUs (Intel Xeon).", "Together these used 75 vCPU-minutes."]}}